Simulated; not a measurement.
{"formula": "V2GeC", "space_group": "P6_3/mmc", "property": "the elastic constants, and the bulk, shear and Young's moduli", "method": {"name": "small strains, starting from the crystal as relaxed in PBEsol", "program": "our DFT code", "run_in": "PBEsol", "as_run": ["Our DFT code strained the relaxed crystal, in PBEsol."], "in_general": "The cell is strained slightly along each independent direction, its atoms are relaxed, and the elastic constants are read from the stresses, in the ground state's own method and magnetic order. The moduli are Hill's means for a dense polycrystal at 0 K. They say how a perfect crystal gives at first, and nothing of when it yields or breaks. Our DFT code, VASP or ABINIT gives the forces and stresses, and our own scripts fit the constants to them. Outside our DFT code they also relax the atoms, and they correct VASP's stress for its cutoff."}, "notes": ["Our DFT code strained the relaxed crystal, in PBEsol."], "structure": {"cell": {"a": 2.968, "c": 12.083}, "sites": [["V", "4f", "1/3", "2/3", 0.5883], ["Ge", "2c", "1/3", "2/3", 0.25], ["C", "2a", 0, 0, 0]], "relaxed_in": "PBEsol", "starting_structure": "a calculated one from the Materials Project"}, "values": {"bulk_modulus_in_GPa": 199, "shear_modulus_in_GPa": 112, "Young's_modulus_in_GPa": 282}, "notes_on_the_results": {"notes": ["Elastic constants in GPa (atoms relaxed under strains of about 2%, x along a and y in the plane of a and b): C₁₁ = 316, C₁₂ = 131, C₁₃ = 148, C₃₃ = 307, C₄₄ = 160.", "A polycrystal, by Hill's mean: bulk modulus 199 GPa, shear modulus 112 GPa, Young's modulus 282 GPa, Poisson's ratio 0.26."]}, "run_times": {"this_calculation": ["Our DFT code, PBEsol relaxation in a fixed cell for the elastic constants, 4 runs (8 atoms, 3,174 k-points): from 15 s (4 steps) to 56 s (5 steps) on 16 vCPUs, summing to 2.2 min."]}}